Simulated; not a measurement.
{"formula": "InIrO4", "space_group": "P2/c", "property": "band gap", "method": {"name": "HSE06, without phonons or spin–orbit coupling", "program": "dft", "known_error": "In our one test on a magnet of a 4d or 5d metal HSE06's gap was about 2 eV wider than the measured one, and in 44 magnetic insulators of 3d metals it missed by 0.7 eV on average."}, "notes": ["Whether the gap is direct is judged in the zone of the magnetic cell, which is twice as large as the crystal's primitive cell and folds its bands.", "HSE06 with spin–orbit coupling isn't set up here for magnets.", "Spin–orbit coupling, which is left out, may change this gap.", "An atomic sphere holds only a third to three quarters of a 4d or 5d ion's spin.", "The remaining notes are on the crystal's structure and ground state.", "Without a U, r²SCAN can turn an insulating oxide or halide with moments into a metal.", "The magnetic orders were compared without spin–orbit coupling, which is strong on Ir, and can change which is lowest.", "r²SCAN can give a metal moments that are too large, or that the real one lacks, and can choose the wrong order."], "caution": "Some of these results are doubtful; see the notes after them.", "structure": {"cell": {"a": 4.616, "b": 5.768, "c": 5.313, "beta": 92.75}, "sites": [["In", "2e", 0, 0.1615, 0.25], ["Ir", "2f", 0.5, 0.6448, 0.25], ["O", "4g", 0.2467, 0.1269, 0.596], ["O", "4g", 0.2839, 0.3967, 0.0607]], "relaxed_in": "r²SCAN", "starting_structure": "a calculated one from the Open Quantum Materials Database"}, "values": {"band_gap_eV": 0.74, "gap_type": "indirect", "least_direct_gap_eV": 0.81, "band_gap_with_spin_orbit_eV": null, "sizes_of_the_largest_moments_within_atomic_spheres_μB": {"Ir": 0.81, "O": 0.19}}, "ground_state": {"method": "r²SCAN", "program": "dft", "energy_above_hull_meV_per_atom": 81, "band_gap_eV": 0.0, "band_gap_with_spin_orbit_eV": 0.0, "magnetic_order": "antiferromagnetic"}, "notes_on_the_results": {"notes": ["HSE06 can hold up moments and open a false gap in a compound of a 4d or 5d metal that is really a metal, as many ruthenates and molybdates are.", "The structure was relaxed as a metal's, since r²SCAN leaves it no gap.", "The remaining notes are on the crystal's structure and ground state.", "Another structure of this formula, one from OQMD in space group P2_1/c, lies 56 meV per atom below the crystal.", "By the formula's charges, its Ir has four 5d electrons, and in an octahedron spin–orbit coupling usually leaves such an ion with no moment (J = 0). So the real crystal may well have no moments on Ir, and no order of them. In our tests K₂OsBr₆ and Ba₂YIrO₆ kept their moments even with the coupling, though both are really non-magnetic (Warzanowski et al., doi:10.1103/PhysRevB.108.125120, 2023; and Hammerath et al., arXiv:1707.06027, 2017)."]}, "run_times": {"this_property": ["HSE06 single point with band energies, 3 runs (24 atoms, 54 k-points, spin-polarised): from 2.4 min (bands at 9 k-points) to 2.8 min (bands at 15 k-points) on 16 vCPUs (AMD EPYC), summing to 7.6 min.", "PBEsol+U single point, 5 runs (24 atoms, 12 k-points, spin-polarised): 8 to 12 s each on 4 vCPUs (AMD EPYC), summing to 48 s.", "PBEsol+U search for the lowest filling of the orbitals (24 atoms, 12 k-points, spin-polarised, light settings): 56 s on 4 vCPUs (AMD EPYC).", "HSE06 single point with band energies (24 atoms, 54 k-points, bands at 15 k-points, spin-polarised): 40 min on 16 vCPUs (AMD EPYC).", "Together these used 13 vCPU-hours."]}}